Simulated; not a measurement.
{"formula": "ZrNi2Ir", "space_group": "Pmmn", "property": "Mössbauer parameters", "of": {"nucleus": "193Ir"}, "method": {"name": "r²SCAN", "program": "dft", "known_error": "These runs use the DFT code's usual PAW data, as the ground state did."}, "notes": ["The hyperfine field rests on the calculated magnetic order, leaves out its orbital and dipolar parts, which can be as large, and isn't given as a value. It has hardly been tested at this nucleus, and may be several times off.", "Spin–orbit coupling is left out, which can move the gradients at and beside Ir. In our tests it moved some heavy elements' by next to nothing, and Bi's in Bi₂Se₃ by over half.", "The gradients are those of the magnetic state, whose order, uneven filling of the orbitals or slight distortion can give a site a gradient or an asymmetry that the structure's symmetry forbids."], "caution": "The crystal's structure or ground state is in some doubt; see the notes after the results.", "values": {"sites": {"Ir": {"isomer_shift_mm_per_s": 1.36, "quadrupole_splitting_mm_per_s": -2.62, "Vzz_1e21_V_per_m2": -16.0, "asymmetry": 0.61, "Vzz_axis": "along a", "contact_hyperfine_field_T": null}}}, "structure": {"origin_choice": 2, "cell": {"a": 4.288, "b": 5.43, "c": 4.808}, "sites": [["Zr", "2a", 0.25, 0.25, 0.1509], ["Ni", "4e", 0.25, 0.0111, 0.6492], ["Ir", "2b", 0.25, 0.75, 0.2084]], "relaxed_in": "r²SCAN", "starting_structure": "a calculated one from the Alexandria database"}, "ground_state": {"method": "r²SCAN", "program": "dft", "energy_above_hull_meV_per_atom": 39, "magnetic_order": "ferromagnetic"}, "notes_on_the_results": {"notes": ["The parameters are for atoms at rest. Velocities are for the γ ray of 73 keV. The splitting has the sign of eQVzz, for the ground level's tabulated quadrupole moment Q of +751 mb (Stone, IAEA, INDC(NDS)-0833, 2021).", "At Ir the calculation gives a contact hyperfine field of +4.8 T, counted as positive along the crystal's net spin moment.", "By Löwdin's projections in the DFT code, Ir's d orbitals hold 8.09 electrons, and dxy + dx²−y² − (dxz + dyz)/2 − dz² is +0.06, with z along the axis of Vzz. These counts move charge from anions to cations, so they compare only between sites with like neighbours, and to about 0.03 electron. A positive imbalance makes Vzz more positive, but uneven p orbitals, which aren't counted, often outweigh it.", "The isomer shift is against Ir metal, from the density at the nucleus by a straight line that is fitted to the measured shifts of 7 sites. So few sites make the known error itself unsure, and five of them are complex ions, which we calculated in salts of our own choice.", "The remaining notes are on the crystal's structure and ground state.", "DFT often gives a metal weak moments that the real one lacks, so this one's may not be real."]}, "run_times": {"this_property": ["r²SCAN single point with electric field gradients (8 atoms, 3,432 k-points, spin-polarised): 85 s on 16 vCPUs (Intel Xeon).", "r²SCAN single point with electric field gradients on a coarser k-mesh as a check (8 atoms, 1,716 k-points, spin-polarised): 67 s on 16 vCPUs (Intel Xeon).", "r²SCAN single point (8 atoms, 784 k-points, spin-polarised): 49 s on 16 vCPUs (Intel Xeon).", "Together these used 54 vCPU-minutes."]}}